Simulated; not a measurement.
{"material": "amorphous SiO₂/largely crystalline HfO₂ with an oxide layer of 75% Sm and 25% Ga", "family": "dipole layers between amorphous silica and largely crystalline hafnia", "design": {"dopant": "Sm", "codopant": "Ga", "share": 25}, "added_cations_1e14_per_cm2": {"Ga": 1.81, "Sm": 5.44}, "method": "Learned potentials made this structure. NEP89 quenched the two films, and PET-MAD relaxed them, and then, with every mass set to 25 u, melted the middle of the stack at 5000 K, held it at 3200 K for 4.5 ps, cooled it to 1400 K in 9 ps and then to 100 K, and relaxed it. r²SCAN in our DFT code at 500 eV (PAW, Γ point, dipole correction) then relaxed it for up to 12 steps, towards 0.12 eV/Å. Atoms tagged 0 stayed where the potentials put them, and those tagged 2 moved as one body. The undoped stacks' and crystalline oxides' values were calculated beforehand in our DFT code, with the same PAW files. A threshold shift is the vacuum step of a blank, which is the same stack with a layer of HfO₂, less this stack's. The learned potential is poor for open 4f shells, so it melted Y in place of Sm, and only the DFT relaxation tells the two apart. There Sm is trivalent, with its 4f electrons held in the core, so their levels are left out of the gap.", "check_against_measurements": "This method missed its check: for six elements, differences between mean shifts were 0.32 V off, where 0.25 was allowed and predicting no change gives 0.44. That supports a large change's direction, and not its size. The other quantities are unchecked. No measured shift was compared for Ga. No measured shift was compared for Sm.", "limits": "There is no silicon channel, gate metal or fixed charge, and the layer was put at the interface by hand. The potentials have no explicit long-range electrostatics. PET-MAD's energies favour large dipoles more than r²SCAN's do, so it probably exaggerates differences between layers. The slab's free faces can set its gap. The melt's height is fixed by an assumed volume for each oxide, which the added thickness mostly repeats.", "note": "This is one small glass. Its step scatters from glass to glass by 0.6 to 1.2 V, depending on the layer, so only the mean of many is a prediction. A state's shares are as our DFT code divides it among the atoms, and another division would give other shares.", "caution": "Some of these results are doubtful; see the notes after them.", "zero_of_the_shifts": "The blank only adds HfO₂ to HfO₂, which should shift nothing, yet its vacuum step lies 0.26 ± 0.05 V from that of the stack with no layer, for an unknown cause. So the zero of these shifts is unsure by about that much, and those from the blank were mostly more negative than the measured ones.", "threshold_shift_of_all_cells_V": {"mean": -0.354, "standard_error": 0.072, "cells": 126, "mean_from_the_stack_with_no_layer": -0.102}, "r2SCAN": {"vacuum_step_hafnia_less_silica_eV": -0.114, "slab_gap_eV": 3.9, "highest_filled_state_shares": {"O": 0.96, "Si": 0.0, "Hf": 0.04, "Sm": 0.0, "Ga": 0.0}, "lowest_empty_state_shares": {"O": 0.63, "Si": 0.12, "Hf": 0.09, "Sm": 0.12, "Ga": 0.04}, "threshold_shift_V": -1.057, "largest_force_left_eV_per_angstrom": 0.069, "dopants": {"Ga": {"effective_coordination_number": 4.03, "oxygen_bond_angstrom": 1.853, "share_of_its_oxygens_on_Si": 0.38, "share_of_its_oxygens_on_Hf": 0.38}, "Sm": {"effective_coordination_number": 5.25, "oxygen_bond_angstrom": 2.336, "share_of_its_oxygens_on_Si": 0.36, "share_of_its_oxygens_on_Hf": 0.59}}, "Si_O_Si_bridges": 44, "oxygens_on_one_Si": 8, "O_O_bonds": 0}, "structure_from_the_learned_potentials": {"cell_angstrom": [10.5, 10.5, 29.0], "elements": "O O O O O Si Si O O O O O O O Si O O Si O O O Si Si Si Si O O Si O O O Si O Si O O O O O O O Si O O O Si O Si O O Si Si O O Si O Si O O Si Si O O O Si O Si O O Si O Si Hf Hf Hf Hf Hf O O O O Hf O O Hf O Hf Hf Hf O O O O Hf O Hf O O O O O O O O O O O O O O O Hf Hf O Hf O Hf O O O Hf O Hf O O O O Hf O Hf O Hf Hf Hf O O O O O O O O O Hf Sm O O O O O Ga Sm O O Sm O O O Sm O Ga O Sm Sm", "tags": "11101111001111100001111010001011000001101101100001000001001011000110000121212121212221212211122211122221221121121221221211112211111121221221221111111111111111111111", "positions_angstrom": [[8.687, 0.42, 13.903], [2.096, 7.352, 10.248], [2.164, 4.54, 10.044], [6.349, 4.383, 5.708], [7.052, 9.198, 8.939], [2.52, 4.504, 11.683], [9.242, 6.068, 12.671], [5.272, 6.736, 12.2], [3.03, 7.819, 6.061], [0.044, 4.913, 8.439], [0.503, 0.484, 9.572], [5.15, 2.38, 10.17], [0.204, 1.055, 12.39], [5.794, 3.732, 14.457], [1.561, 1.894, 12.608], [4.617, 9.996, 6.229], [5.6, 1.878, 5.715], [1.66, 4.864, 8.495], [2.139, 3.711, 7.463], [1.075, 10.453, 16.391], [6.808, 8.761, 11.402], [5.29, 2.956, 11.646], [2.443, 8.58, 9.329], [7.954, 4.515, 5.973], [6.47, 7.151, 11.269], [3.749, 8.804, 8.41], [10.024, 2.492, 7.394], [2.183, 3.877, 5.842], [6.707, 3.885, 11.553], [4.959, 3.397, 7.788], [2.406, 1.288, 13.873], [8.327, 3.593, 11.261], [3.728, 3.622, 5.412], [8.817, 10.15, 6.109], [9.662, 0.844, 5.377], [1.021, 2.878, 5.247], [1.15, 9.013, 8.407], [7.745, 6.567, 12.159], [6.513, 6.792, 9.633], [2.187, 6.271, 7.9], [9.351, 4.755, 11.696], [2.088, 0.758, 9.886], [5.723, 0.973, 8.187], [9.331, 8.757, 9.987], [2.744, 9.825, 10.382], [6.803, 7.678, 8.26], [1.872, 5.429, 5.433], [10.202, 9.527, 8.891], [5.679, 7.827, 7.09], [2.466, 1.492, 11.306], [5.149, 3.364, 6.16], [10.038, 2.383, 5.766], [9.385, 9.998, 7.61], [8.171, 4.303, 7.588], [5.798, 0.552, 6.605], [3.094, 1.47, 8.792], [9.48, 3.697, 8.336], [8.848, 3.365, 5.226], [8.475, 2.415, 12.386], [4.233, 8.568, 6.895], [7.844, 9.422, 10.352], [8.858, 3.179, 9.775], [7.244, 10.468, 6.225], [8.555, 5.945, 5.456], [9.135, 7.288, 6.175], [1.463, 3.487, 12.478], [4.646, 2.071, 8.716], [8.223, 7.359, 7.534], [0.26, 7.228, 6.353], [1.817, 6.752, 6.388], [8.934, 8.699, 5.374], [9.105, 0.907, 12.436], [0.9, 1.336, 23.337], [4.744, 5.006, 19.627], [3.494, 3.087, 22.252], [9.864, 8.453, 19.499], [8.743, 6.586, 22.229], [3.861, 3.097, 19.976], [2.378, 4.835, 21.957], [3.871, 0.17, 17.125], [7.623, 4.837, 21.945], [4.926, 4.416, 16.203], [4.865, 3.091, 23.726], [7.307, 10.081, 23.762], [6.159, 1.335, 23.349], [8.912, 8.002, 17.856], [3.495, 6.588, 22.25], [7.697, 1.24, 19.641], [8.741, 10.086, 22.228], [2.052, 3.084, 23.774], [8.509, 1.704, 17.909], [3.057, 8.152, 17.008], [1.572, 6.119, 15.968], [6.16, 4.836, 23.346], [10.11, 3.086, 23.704], [0.904, 4.834, 23.339], [8.75, 4.754, 17.817], [8.331, 2.883, 15.61], [2.342, 8.64, 13.045], [4.904, 1.343, 21.767], [4.905, 8.337, 21.766], [7.308, 6.586, 23.76], [2.05, 6.587, 23.766], [3.06, 0.065, 19.805], [7.624, 8.336, 21.942], [10.152, 1.34, 21.748], [0.405, 10.353, 19.153], [3.853, 2.681, 16.43], [10.152, 8.34, 21.749], [2.129, 1.667, 18.121], [4.547, 9.287, 14.53], [6.161, 8.334, 23.344], [7.389, 6.662, 17.793], [7.308, 3.088, 23.762], [0.904, 8.337, 23.337], [3.362, 6.349, 19.98], [3.493, 10.09, 22.249], [4.864, 10.09, 23.721], [6.386, 6.024, 19.322], [2.049, 10.087, 23.77], [2.16, 1.631, 16.03], [9.222, 6.549, 20.092], [4.317, 1.832, 18.447], [6.761, 0.428, 15.872], [10.111, 6.588, 23.704], [4.864, 6.588, 23.726], [5.92, 0.823, 19.005], [2.17, 9.735, 18.074], [5.343, 1.627, 12.594], [2.267, 6.45, 17.988], [3.876, 5.215, 17.755], [9.908, 4.613, 19.615], [8.741, 3.087, 22.229], [1.344, 1.385, 20.007], [2.376, 1.339, 21.954], [10.152, 4.835, 21.751], [0.538, 2.688, 15.814], [2.379, 8.34, 21.956], [4.902, 4.841, 21.766], [0.754, 3.204, 19.977], [10.108, 10.092, 23.703], [7.623, 1.336, 21.951], [4.514, 5.994, 15.018], [5.383, 9.623, 16.296], [6.417, 5.727, 13.931], [1.253, 8.015, 18.865], [8.555, 10.022, 20.124], [10.318, 7.19, 12.386], [2.366, 5.839, 12.549], [5.879, 3.361, 17.92], [1.567, 7.38, 11.977], [9.404, 0.938, 16.081], [6.768, 5.391, 16.305], [8.986, 5.649, 14.216], [10.312, 4.802, 16.05], [8.491, 3.095, 20.149], [0.707, 5.229, 18.205], [8.364, 0.25, 11.131], [3.753, 10.22, 12.749], [6.197, 8.041, 17.042], [7.652, 3.353, 17.269], [4.032, 3.931, 11.909], [6.859, 1.879, 14.268], [2.963, 7.402, 14.839]]}, "structure_after_r2SCAN": {"cell_angstrom": [10.5, 10.5, 29.0], "elements": "O O O O O Si Si O O O O O O O Si O O Si O O O Si Si Si Si O O Si O O O Si O Si O O O O O O O Si O O O Si O Si O O Si Si O O Si O Si O O Si Si O O O Si O Si O O Si O Si Hf Hf Hf Hf Hf O O O O Hf O O Hf O Hf Hf Hf O O O O Hf O Hf O O O O O O O O O O O O O O O Hf Hf O Hf O Hf O O O Hf O Hf O O O O Hf O Hf O Hf Hf Hf O O O O O O O O O Hf Sm O O O O O Ga Sm O O Sm O O O Sm O Ga O Sm Sm", "tags": "11101111001111100001111010001011000001101101100001000001001011000110000121212121212221212211122211122221221121121221221211112211111121221221221111111111111111111111", "positions_angstrom": [[8.583, 0.326, 13.728], [2.066, 7.37, 10.234], [2.132, 4.542, 10.032], [6.349, 4.383, 5.708], [7.05, 9.216, 8.872], [2.432, 4.539, 11.678], [9.019, 6.118, 12.586], [5.041, 7.06, 12.092], [3.03, 7.819, 6.061], [0.044, 4.913, 8.439], [0.46, 0.495, 9.493], [4.968, 2.465, 10.115], [0.135, 1.072, 12.243], [5.502, 3.622, 14.35], [1.499, 1.888, 12.461], [4.617, 9.996, 6.229], [5.6, 1.878, 5.715], [1.66, 4.864, 8.495], [2.139, 3.711, 7.463], [0.802, 10.205, 16.094], [6.771, 8.883, 11.337], [5.161, 2.99, 11.595], [2.436, 8.593, 9.325], [7.954, 4.515, 5.973], [6.323, 7.304, 11.216], [3.749, 8.804, 8.41], [10.024, 2.492, 7.394], [2.183, 3.877, 5.842], [6.609, 3.867, 11.505], [4.959, 3.397, 7.788], [2.342, 1.216, 13.676], [8.238, 3.6, 11.217], [3.728, 3.622, 5.412], [8.817, 10.15, 6.109], [9.662, 0.844, 5.377], [1.021, 2.878, 5.247], [1.15, 9.013, 8.407], [7.534, 6.601, 12.053], [6.416, 6.845, 9.61], [2.187, 6.271, 7.9], [9.202, 4.82, 11.608], [2.046, 0.784, 9.77], [5.723, 0.973, 8.187], [9.308, 8.773, 9.98], [2.704, 9.874, 10.326], [6.803, 7.678, 8.26], [1.872, 5.429, 5.433], [10.202, 9.527, 8.891], [5.679, 7.827, 7.09], [2.361, 1.637, 11.104], [5.149, 3.364, 6.16], [10.038, 2.383, 5.766], [9.385, 9.998, 7.61], [8.171, 4.303, 7.588], [5.798, 0.552, 6.605], [3.067, 1.41, 8.634], [9.48, 3.697, 8.336], [8.848, 3.365, 5.226], [8.428, 2.444, 12.348], [4.233, 8.568, 6.895], [7.827, 9.487, 10.278], [8.829, 3.166, 9.752], [7.244, 10.468, 6.225], [8.555, 5.945, 5.456], [9.135, 7.288, 6.175], [1.406, 3.491, 12.462], [4.594, 2.056, 8.663], [8.223, 7.359, 7.534], [0.26, 7.228, 6.353], [1.817, 6.752, 6.388], [8.934, 8.699, 5.374], [9.044, 0.929, 12.329], [0.272, 1.305, 23.04], [4.233, 4.942, 19.378], [2.867, 3.055, 21.955], [9.336, 8.462, 19.213], [8.115, 6.555, 21.932], [3.339, 3.034, 19.705], [1.75, 4.804, 21.659], [3.378, 0.099, 16.91], [6.996, 4.806, 21.647], [4.521, 4.342, 16.021], [4.238, 3.059, 23.428], [6.68, 10.049, 23.465], [5.532, 1.303, 23.051], [8.449, 8.073, 17.54], [2.868, 6.557, 21.952], [7.066, 1.215, 19.366], [8.113, 10.055, 21.931], [1.424, 3.052, 23.476], [8.064, 1.681, 17.774], [2.711, 8.044, 17.018], [1.194, 6.08, 15.834], [5.532, 4.805, 23.048], [9.482, 3.054, 23.407], [0.276, 4.802, 23.042], [8.295, 4.718, 17.61], [8.073, 2.86, 15.495], [2.116, 8.693, 12.942], [4.277, 1.311, 21.47], [4.278, 8.305, 21.468], [6.681, 6.555, 23.463], [1.423, 6.555, 23.468], [2.444, -0.082, 19.655], [6.996, 8.304, 21.644], [9.524, 1.308, 21.45], [-0.194, 10.338, 18.69], [3.46, 2.586, 16.232], [9.525, 8.309, 21.452], [1.669, 1.571, 17.885], [4.38, 9.34, 14.619], [5.534, 8.302, 23.047], [7.029, 6.581, 17.718], [6.68, 3.056, 23.465], [0.276, 8.306, 23.039], [2.835, 6.289, 19.734], [2.865, 10.058, 21.951], [4.236, 10.058, 23.423], [5.874, 5.939, 19.131], [1.422, 10.056, 23.472], [1.869, 1.391, 15.746], [8.543, 6.541, 19.708], [3.807, 1.789, 18.178], [6.684, 0.232, 15.803], [9.483, 6.556, 23.406], [4.236, 6.556, 23.428], [5.418, 0.566, 18.433], [1.728, 9.604, 17.881], [5.182, 1.607, 12.438], [1.784, 6.369, 17.845], [3.374, 5.092, 17.525], [9.374, 4.56, 19.38], [8.114, 3.056, 21.932], [0.755, 1.3, 19.698], [1.749, 1.307, 21.657], [9.525, 4.803, 21.454], [0.248, 2.434, 15.544], [1.752, 8.309, 21.658], [4.275, 4.81, 21.469], [0.178, 3.108, 19.717], [9.48, 10.061, 23.405], [6.996, 1.304, 21.653], [4.131, 5.864, 14.807], [5.175, 9.673, 16.456], [6.14, 5.69, 13.834], [0.702, 7.945, 18.662], [7.979, 10.036, 19.818], [10.117, 7.226, 12.326], [2.175, 5.878, 12.5], [5.455, 3.253, 17.78], [1.368, 7.407, 11.908], [9.12, 0.637, 16.085], [6.343, 5.326, 16.201], [8.7, 5.656, 14.1], [9.968, 4.604, 15.839], [7.88, 3.084, 19.875], [0.232, 5.139, 18.045], [8.318, 0.366, 10.96], [3.798, 10.062, 12.639], [5.773, 7.939, 16.981], [7.226, 3.31, 17.077], [3.978, 4.048, 11.911], [6.679, 1.734, 14.166], [2.649, 7.443, 14.802]]}, "notes_on_the_results": {"known_limit": "Where our DFT code holds a lanthanide's 4f shell in the core, it uses pslibrary's PAW files with an added f projector. That projector was set by agreement with VASP, so a repeat in VASP isn't wholly independent. "}, "run_times": ["melt and quench of 2 cells with the learned potential PET-MAD, 64 runs (164 atoms): 3,313 to 5,301 s each on 4 vCPUs (AMD EPYC, Intel Xeon).", "r²SCAN relaxation in our DFT code, 128 runs (164 atoms): 157 to 1,051 s each on 16 vCPUs (AMD EPYC, Intel Xeon).", "HSE06 single point in our DFT code, 4 runs (164 atoms): 526 to 1,251 s each on 16 vCPUs (AMD EPYC, Intel Xeon)."]}